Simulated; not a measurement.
{"formula": "Li3SmDy2Se6", "space_group": "C2/m", "property": "effective masses", "method": {"name": "r²SCAN without spin–orbit coupling or phonons, as the bare bands' conductivity masses, averaged over each edge's carriers at 300 K", "program": "Our DFT code and BoltzTraP2 26.3.1", "known_error": "We have no test with 4f electrons in the core, and in our tests against HSE06 with spin–orbit coupling, r²SCAN's mean masses were 8% off for the electrons of 12 semiconductors and 13% off for the holes of nine, which were mostly too light."}, "notes": ["A carrier's mass is the harmonic mean over directions.", "The distance to the next band is the least at one k-point, among the states within 0.1 eV of the edge.", "Real 4f levels, which are left out, can lie within the gap, and then take the place of a band edge.", "Coordinates of k are in the reciprocal axes of the conventional cell.", "The remaining notes are on the crystal's structure and ground state.", "Sm and Dy are calculated as trivalent, with their 4f electrons held in the core, so those moments and levels are left out. Their PAW files are pslibrary's, regenerated with an added f projector that was set by agreement with VASP.", "Sm's empty 4f level may really lie below the conduction band, and narrow the gap.", "The gap in r²SCAN is typically 20 to 30% too narrow, by our tests."], "values": {"electron_mass_mₑ": 0.44, "electron_masses_by_direction_mₑ": {"along a": 0.41, "along b": 0.41, "normal to the ab plane": 0.53}, "electron_density_of_states_mass_mₑ": 1.1, "effective_density_of_conduction_states_at_300_K_per_cm3": 3.1e+19, "conduction_bottom_at": "zone-boundary point k = (0, 1, 0)", "distance_to_the_next_conduction_band_eV": 0.55, "hole_mass_mₑ": 0.76, "hole_masses_by_direction_mₑ": {"normal to the ab plane": 0.35, "along b": 1.9, "along a": 1.9}, "hole_density_of_states_mass_mₑ": 2.0, "effective_density_of_valence_states_at_300_K_per_cm3": 7.3e+19, "valence_top_at": "Γ", "distance_to_the_next_valence_band_eV": 0.06}, "structure": {"cell": {"a": 7.072, "b": 12.252, "c": 6.913, "beta": 109.92}, "sites": [["Li", "2a", 0, 0, 0], ["Li", "4g", 0, 0.332, 0], ["Sm", "2d", 0, 0.5, 0.5], ["Dy", "4h", 0, 0.1666, 0.5], ["Se", "4i", 0.2457, 0, 0.7533], ["Se", "8j", 0.2466, 0.1694, 0.2477]], "relaxed_in": "r²SCAN", "starting_structure": "a calculated one from the Alexandria database"}, "ground_state": {"method": "r²SCAN", "program": "our DFT code", "energy_above_hull_meV_per_atom": 1, "magnetic_order_without_4f_moments": "none"}, "run_times": {"this_property": ["Our DFT code, r²SCAN single point with band energies, 6 runs (12 atoms, 36 k-points): from 9 s (bands at 295 k-points) to 30 s (bands at 320 k-points) on 16 vCPUs, summing to 1.7 min.", "Our DFT code, r²SCAN single point with band energies (12 atoms, 36 k-points, bands at 1 k-point): 14 s on 4 vCPUs (Intel Xeon).", "BoltzTraP2, band interpolation and Boltzmann transport (12 atoms, 5 bands, 715 irreducible k-points): 34 s on 4 vCPUs (Intel Xeon).", "Together these used 30 vCPU-minutes."]}}